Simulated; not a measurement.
{"formula": "GdAgGe", "space_group": "P-62m", "property": "the elastic constants, and the bulk, shear and Young's moduli, in a hybrid", "method": {"name": "small strains in a hybrid, starting from the crystal as relaxed in HSEsol", "program": "dft", "run_in": "HSEsol", "in_general": "The crystal is strained slightly along each independent direction, in the hybrid that relaxed it and its own magnetic order. Each cell's atoms are relaxed on a coarse k-mesh, and r²SCAN's change of stress on a fine one corrects for that, except in a magnetic or correlated insulator, or where a strain nearly closes r²SCAN's gap. The moduli are Hill's means at 0 K. The DFT code relaxes the crystal and each strained cell's atoms, and gives the stresses. Our own scripts combine them and fit the constants.", "caveats": ["Those differ slightly, which adds to the error of any difference between the runs, and can by itself fail a check."]}, "structure": {"cell": {"a": 7.106, "c": 4.226}, "sites": [["Gd", "3f", 0.4181, 0, 0], ["Ag", "3g", 0.7516, 0, 0.5], ["Ge", "1a", 0, 0, 0], ["Ge", "2d", "1/3", "2/3", 0.5]], "relaxed_in": "HSEsol", "starting_structure": "a measured one from the Crystallography Open Database"}, "values": {"bulk_modulus_in_GPa": 94, "shear_modulus_in_GPa": 60, "Young's_modulus_in_GPa": 147}, "notes_on_the_results": {"notes": ["The DFT code strained the relaxed crystal in HSEsol. Its largest moment is 7.10 μB. Its stresses are corrected for a coarse k-mesh by runs of r²SCAN. r²SCAN has next to no gap there, so a second coarse mesh checks that correction.", "Elastic constants in GPa (atoms relaxed under strains of about 2%, x along a and y in the plane of a and b, averaged over magnetic domains): C₁₁ = 159, C₁₂ = 49.7, C₁₃ = 64.6, C₃₃ = 167, C₄₄ = 72.6.", "A polycrystal, by Hill's mean: bulk modulus 93.5 GPa, shear modulus 59.6 GPa, Young's modulus 147 GPa, Poisson's ratio 0.24.", "With 18 k-points on the coarse mesh in place of 12, the bulk and shear moduli are 93.5 and 59.6 GPa, and single strains' stiffnesses move by up to 1%.", "Held at HSEsol's lattice and not its own, and with its atoms relaxed, r²SCAN gives a bulk modulus of 99.1 GPa and a shear modulus of 56.7 GPa."], "on_the_method": {"caveats": ["The DFT code strained the relaxed crystal in HSEsol. Its largest moment is 7.10 μB. Its stresses are corrected for a coarse k-mesh by runs of r²SCAN.", "With 18 k-points on the coarse mesh in place of 12, the bulk and shear moduli are 93.5 and 59.6 GPa, and single strains' stiffnesses move by up to 1%."]}}, "run_times": {"this_calculation": ["r²SCAN relaxation in a fixed cell for the elastic constants, 9 runs (18 atoms, 308 k-points, spin-polarised): from 6.3 min (5 steps) to 43 min (6 steps) on 16 vCPUs, summing to 2.1 h.", "HSEsol relaxation in a fixed cell for the elastic constants, 9 runs (18 atoms, 12 k-points, spin-polarised): from 17 min to 69 min (both of those: 5 steps) on 16 vCPUs, summing to 6.1 h.", "r²SCAN single point for the elastic constants, 17 runs (18 atoms, spin-polarised): from 56 s (12 k-points) to 1.9 min (18 k-points) on 4 vCPUs (Intel Xeon), summing to 25 min.", "r²SCAN single point for the elastic constants, 9 runs (18 atoms, 308 k-points, spin-polarised): 95 s to 8.9 min each on 16 vCPUs, summing to 55 min.", "HSEsol single point for the elastic constants, 8 runs (18 atoms, 18 k-points, spin-polarised): 4.8 to 29 min each on 16 vCPUs, summing to 98 min.", "Together these used 174 vCPU-hours."]}}